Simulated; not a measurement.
{"series": "Core levels after adsorption of the chlorosilanes on bare C54-TiSi₂(001)", "what_changes": "the number of Cl", "about": "These values are gathered from the members' own records, and the series may have further members that aren't given here. A pair of members is compared in the methods that have both. The methods disagree on it if two put it in opposite orders, each by more than any stated margin, and it's otherwise too close to tell if one is within that margin. Signs are counted likewise. A percentage is null where the mean size is within the margin. Agreement between methods doesn't show that they're right.", "quantities": [{"quantity": "Si 2p3/2 binding energy from the Fermi level, in eV", "methods_and_checks": ["Plane-wave PAW DFT in VASP 6.6.1, as the difference of total energies with and without a core hole, corrected on a surface for the hole's periodic images. Each functional takes the same structure, which r²SCAN+rVV10 in our DFT code relaxed, mostly from a learned potential's proposal. Each element's binding energies are tied to one measured line, so the functionals' agreement on their size shows little, and it's their changes between members that test them. The runs have a frozen core, and on our test molecules r²SCAN's 2p shifts of Al, Si, P and S were on average 6 to 7% larger than all-electron PySCF's, by up to 0.6 eV, and some metals' were off by as large a share or more. A small shift whose initial- and final-state parts nearly cancel can be off by a larger one. A member with unlike atoms of an element gives the sort that its note names. Unless the quantity names an element, that atom can be of another element from one member to the next, as the one that binds comes first. Outside metals each face has its own zero, its vacuum level, so a change of binding energy between faces includes that of their potentials, and spectra wouldn't show it as it stands. Members can differ in their site and coverage, and their own records have the known errors."], "members": [{"member": "SiH4", "note": "2p3/2 of Si in SiH4, bonded to 4 H, and to Ti of the surface; its sort is unchecked against measurements", "r²SCAN": 99.92, "RPBE": 99.94, "PBEsol": 99.96}, {"member": "SiH3Cl", "note": "2p3/2 of Si in SiH3Cl, bonded to 3 H and Cl, and to Ti of the surface; its sort is unchecked against measurements", "r²SCAN": 100.45, "RPBE": 100.44, "PBEsol": 100.45}, {"member": "SiH2Cl2", "note": "2p3/2 of Si in SiH2Cl2, bonded to 2 H and 2 Cl, and to Ti and 2 Si of the surface; its sort is unchecked against measurements", "r²SCAN": 101.03, "RPBE": 100.98, "PBEsol": 100.99}, {"member": "SiHCl3", "note": "2p3/2 of Si in SiHCl3, bonded to H and 3 Cl; its sort is unchecked against measurements", "r²SCAN": 103.24, "RPBE": 102.97, "PBEsol": 102.95}, {"member": "SiCl4", "note": "2p3/2 of Si in SiCl4, bonded to 4 Cl; its sort is unchecked against measurements", "r²SCAN": 103.51, "RPBE": 103.17, "PBEsol": 103.19}], "agreement": {"margin": 0.1, "all methods": {"on_each_member's_sign": {"agree": 5, "disagree": 0}, "on_each_pair's_order": {"agree": 10, "disagree": 0}}, "RPBE against r²SCAN": {"on_each_member's_sign": {"agree": 5, "disagree": 0}, "on_each_pair's_order": {"agree": 10, "disagree": 0}, "mean_difference": -0.13, "mean_absolute_difference_as_percent_of_the_mean_size": 0.1, "mean_absolute_difference_in_changes_between_members_as_percent_of_their_mean_size": 9.8}, "PBEsol against r²SCAN": {"on_each_member's_sign": {"agree": 5, "disagree": 0}, "on_each_pair's_order": {"agree": 10, "disagree": 0}, "mean_difference": -0.122, "mean_absolute_difference_as_percent_of_the_mean_size": 0.1, "mean_absolute_difference_in_changes_between_members_as_percent_of_their_mean_size": 10.1}}}, {"quantity": "shift of the named atom's line from the free molecule's, in eV", "methods_and_checks": ["Plane-wave PAW DFT in VASP 6.6.1, as the difference of total energies with and without a core hole, corrected on a surface for the hole's periodic images. Each functional takes the same structure, which r²SCAN+rVV10 in our DFT code relaxed, mostly from a learned potential's proposal. Each element's binding energies are tied to one measured line, so the functionals' agreement on their size shows little, and it's their changes between members that test them. The runs have a frozen core, and on our test molecules r²SCAN's 2p shifts of Al, Si, P and S were on average 6 to 7% larger than all-electron PySCF's, by up to 0.6 eV, and some metals' were off by as large a share or more. A small shift whose initial- and final-state parts nearly cancel can be off by a larger one. A member with unlike atoms of an element gives the sort that its note names. Unless the quantity names an element, that atom can be of another element from one member to the next, as the one that binds comes first. Outside metals each face has its own zero, its vacuum level, so a change of binding energy between faces includes that of their potentials, and spectra wouldn't show it as it stands. Members can differ in their site and coverage, and their own records have the known errors."], "members": [{"member": "SiH4", "note": "2p3/2 of Si in SiH4, bonded to 4 H, and to Ti of the surface; counted from free SiH4's Si bonded to 4 H; its sort is unchecked against measurements", "r²SCAN": -3.42, "RPBE": -3.5, "PBEsol": -3.29}, {"member": "SiH3Cl", "note": "2p3/2 of Si in SiH3Cl, bonded to 3 H and Cl, and to Ti of the surface; counted from free SiH3Cl's Si bonded to 3 H and Cl; its sort is unchecked against measurements", "r²SCAN": -3.84, "RPBE": -3.87, "PBEsol": -3.7}, {"member": "SiH2Cl2", "note": "2p3/2 of Si in SiH2Cl2, bonded to 2 H and 2 Cl, and to Ti and 2 Si of the surface; counted from free SiH2Cl2's Si bonded to 2 H and 2 Cl; its sort is unchecked against measurements", "r²SCAN": -4.06, "RPBE": -4.05, "PBEsol": -3.9}, {"member": "SiHCl3", "note": "2p3/2 of Si in SiHCl3, bonded to H and 3 Cl; counted from free SiHCl3's Si bonded to H and 3 Cl; its sort is unchecked against measurements", "r²SCAN": -2.54, "RPBE": -2.69, "PBEsol": -2.58}, {"member": "SiCl4", "note": "2p3/2 of Si in SiCl4, bonded to 4 Cl; counted from free SiCl4's Si bonded to 4 Cl; its sort is unchecked against measurements", "r²SCAN": -2.93, "RPBE": -3.08, "PBEsol": -2.95}], "agreement": {"margin": 0.1, "all methods": {"on_each_member's_sign": {"agree": 5, "disagree": 0}, "on_each_pair's_order": {"agree": 10, "disagree": 0}}, "RPBE against r²SCAN": {"on_each_member's_sign": {"agree": 5, "disagree": 0}, "on_each_pair's_order": {"agree": 10, "disagree": 0}, "mean_difference": -0.08, "mean_absolute_difference_as_percent_of_the_mean_size": 2.5, "mean_absolute_difference_in_changes_between_members_as_percent_of_their_mean_size": 11.1}, "PBEsol against r²SCAN": {"on_each_member's_sign": {"agree": 5, "disagree": 0}, "on_each_pair's_order": {"agree": 10, "disagree": 0}, "mean_difference": 0.074, "mean_absolute_difference_as_percent_of_the_mean_size": 2.9, "mean_absolute_difference_in_changes_between_members_as_percent_of_their_mean_size": 14.2}}}, {"quantity": "shift from the substrate's own line, of a surface atom that the species has changed, in eV", "methods_and_checks": ["Plane-wave PAW DFT in VASP 6.6.1, as the difference of total energies with and without a core hole, corrected on a surface for the hole's periodic images. Each functional takes the same structure, which r²SCAN+rVV10 in our DFT code relaxed, mostly from a learned potential's proposal. Each element's binding energies are tied to one measured line, so the functionals' agreement on their size shows little, and it's their changes between members that test them. The runs have a frozen core, and on our test molecules r²SCAN's 2p shifts of Al, Si, P and S were on average 6 to 7% larger than all-electron PySCF's, by up to 0.6 eV, and some metals' were off by as large a share or more. A small shift whose initial- and final-state parts nearly cancel can be off by a larger one. A member with unlike atoms of an element gives the sort that its note names. Unless the quantity names an element, that atom can be of another element from one member to the next, as the one that binds comes first. Outside metals each face has its own zero, its vacuum level, so a change of binding energy between faces includes that of their potentials, and spectra wouldn't show it as it stands. Members can differ in their site and coverage, and their own records have the known errors."], "members": [{"member": "SiH4", "note": "2p3/2 of surface Ti bonded to H and 7 Si, and to Si of the species; its sort is unchecked against measurements", "r²SCAN": 0.54, "RPBE": 0.49, "PBEsol": 0.47}, {"member": "SiH3Cl", "note": "2p3/2 of surface Ti bonded to H and 7 Si, and to Si of the species; its sort is unchecked against measurements", "r²SCAN": 0.53, "RPBE": 0.49, "PBEsol": 0.47}, {"member": "SiH2Cl2", "note": "2p3/2 of surface Ti bonded to H and 8 Si, and to Si of the species; its sort is unchecked against measurements", "r²SCAN": 0.56, "RPBE": 0.51, "PBEsol": 0.49}, {"member": "SiHCl3", "note": "2p3/2 of surface Ti bonded to 8 Si, and to Cl of the species; its sort is unchecked against measurements", "r²SCAN": 0.5, "RPBE": 0.46, "PBEsol": 0.47}, {"member": "SiCl4", "note": "2p3/2 of surface Ti bonded to 8 Si, and to Cl of the species; its sort is unchecked against measurements", "r²SCAN": 0.46, "RPBE": 0.42, "PBEsol": 0.43}], "agreement": {"margin": 0.1, "all methods": {"on_each_member's_sign": {"agree": 5, "disagree": 0}, "on_each_pair's_order": {"agree": 0, "disagree": 0, "too_close_to_tell": 10}}, "RPBE against r²SCAN": {"on_each_member's_sign": {"agree": 5, "disagree": 0}, "on_each_pair's_order": {"agree": 0, "disagree": 0, "too_close_to_tell": 10}, "mean_difference": -0.044, "mean_absolute_difference_as_percent_of_the_mean_size": 8.5, "mean_absolute_difference_in_changes_between_members_as_percent_of_their_mean_size": null}, "PBEsol against r²SCAN": {"on_each_member's_sign": {"agree": 5, "disagree": 0}, "on_each_pair's_order": {"agree": 0, "disagree": 0, "too_close_to_tell": 10}, "mean_difference": -0.052, "mean_absolute_difference_as_percent_of_the_mean_size": 10.0, "mean_absolute_difference_in_changes_between_members_as_percent_of_their_mean_size": null}}}, {"quantity": "Cl 2p3/2 binding energy from the Fermi level, in eV", "methods_and_checks": ["Plane-wave PAW DFT in VASP 6.6.1, as the difference of total energies with and without a core hole, corrected on a surface for the hole's periodic images. Each functional takes the same structure, which r²SCAN+rVV10 in our DFT code relaxed, mostly from a learned potential's proposal. Each element's binding energies are tied to one measured line, so the functionals' agreement on their size shows little, and it's their changes between members that test them. The runs have a frozen core, and on our test molecules r²SCAN's 2p shifts of Al, Si, P and S were on average 6 to 7% larger than all-electron PySCF's, by up to 0.6 eV, and some metals' were off by as large a share or more. A small shift whose initial- and final-state parts nearly cancel can be off by a larger one. A member with unlike atoms of an element gives the sort that its note names. Unless the quantity names an element, that atom can be of another element from one member to the next, as the one that binds comes first. Outside metals each face has its own zero, its vacuum level, so a change of binding energy between faces includes that of their potentials, and spectra wouldn't show it as it stands. Members can differ in their site and coverage, and their own records have the known errors."], "members": [{"member": "SiH3Cl", "note": "2p3/2 of Cl in SiH3Cl, bonded to Si; its sort is unchecked against measurements", "r²SCAN": 198.74, "RPBE": 198.74, "PBEsol": 198.75}, {"member": "SiH2Cl2", "note": "2p3/2 of Cl in SiH2Cl2, bonded to Si; its sort is unchecked against measurements", "r²SCAN": 198.81, "RPBE": 198.81, "PBEsol": 198.82}, {"member": "SiHCl3", "note": "2p3/2 of Cl in SiHCl3, bonded to Si, and to Ti of the surface; its sort is unchecked against measurements", "r²SCAN": 201.13, "RPBE": 200.95, "PBEsol": 200.94}, {"member": "SiCl4", "note": "2p3/2 of Cl in SiCl4, bonded to Si, and to Ti of the surface; its sort is unchecked against measurements", "r²SCAN": 201.09, "RPBE": 200.86, "PBEsol": 200.87}], "agreement": {"margin": 0.1, "all methods": {"on_each_member's_sign": {"agree": 4, "disagree": 0}, "on_each_pair's_order": {"agree": 4, "disagree": 0, "too_close_to_tell": 2}}, "RPBE against r²SCAN": {"on_each_member's_sign": {"agree": 4, "disagree": 0}, "on_each_pair's_order": {"agree": 4, "disagree": 0, "too_close_to_tell": 2}, "mean_difference": -0.102, "mean_absolute_difference_as_percent_of_the_mean_size": 0.1, "mean_absolute_difference_in_changes_between_members_as_percent_of_their_mean_size": 9.2}, "PBEsol against r²SCAN": {"on_each_member's_sign": {"agree": 4, "disagree": 0}, "on_each_pair's_order": {"agree": 4, "disagree": 0, "too_close_to_tell": 2}, "mean_difference": -0.0975, "mean_absolute_difference_as_percent_of_the_mean_size": 0.1, "mean_absolute_difference_in_changes_between_members_as_percent_of_their_mean_size": 9.4}}}]}